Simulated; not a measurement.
{"formula": "RbSeO2F", "space_group": "P2_1/m", "property": "effective masses", "method": {"name": "r²SCAN without spin–orbit coupling or phonons, as the bare bands' conductivity masses, averaged over each edge's carriers at 300 K", "program": "The DFT code and BoltzTraP2 26.3.1", "known_error": "We have no test on bands as narrow as its holes', whose masses depend strongly on the functional, and whose real carriers often hop as small polarons, while in our tests the electrons' masses of 12 semiconductors were 8% off HSE06's."}, "notes": ["A carrier's mass is the harmonic mean over directions.", "The distance to the next band is the least at one k-point, among the states within 0.1 eV of the edge.", "Values are capped at 50 mₑ. A heavier mass is only rough, and the interpolation's noise can make it far too light.", "Coordinates of k are in the reciprocal axes of the conventional cell.", "The remaining notes are on the crystal's structure and ground state.", "The gap in r²SCAN is typically 20 to 30% too narrow, by our tests."], "structure": {"cell": {"a": 4.665, "b": 6.206, "c": 7.306, "beta": 106.83}, "sites": [["Rb", "2e", 0.1691, 0.25, 0.32], ["Se", "2e", 0.4136, 0.25, 0.8508], ["O", "4f", 0.3432, 0.0372, 0.7118], ["F", "2e", 0.8356, 0.25, 0.9041]], "relaxed_in": "r²SCAN", "starting_structure": "a calculated one, made by putting other elements into a structure from the Materials Project or the Crystallography Open Database and relaxing it with the learned potential PET-OMat"}, "values": {"electron_mass_mₑ": 1.3, "electron_masses_by_direction_mₑ": {"along a": 0.46, "along b": 5.9, "normal to the ab plane": "over 50"}, "electron_density_of_states_mass_mₑ": 4.1, "effective_density_of_conduction_states_at_300_K_per_cm3": 2.1e+20, "conduction_bottom_at": "zone-boundary point k = (0.5, 0, 0)", "distance_to_the_next_conduction_band_eV": 0.04, "hole_mass_mₑ": 4.5, "hole_masses_by_direction_mₑ": {"at 23° from a": 2.6, "at 3° from [101]": 5.3, "along b": 10}, "hole_density_of_states_mass_mₑ": 6.4, "effective_density_of_valence_states_at_300_K_per_cm3": 4.1e+20, "valence_top_at": "zone-boundary point k = (0.5, 0, −0.5)", "distance_to_the_next_valence_band_eV": 0.0}, "ground_state": {"method": "r²SCAN", "program": "dft", "energy_above_hull_meV_per_atom": 0, "magnetic_order": "none"}, "notes_on_the_results": {"notes": ["The conduction band comes within 0.02 eV of its bottom at the zone-boundary point k = (0.5, 0, −0.5) too.", "Electrons, whose edge lies at the zone-boundary point k = (0.5, 0, 0): 0.46 mₑ along a, 5.93 along b and 310 normal to the ab plane, with a harmonic mean of 1.28. Their band comes within 0.02 eV of that edge at the zone-boundary point k = (0.5, 0, −0.5), where the gap counts as direct. Their density-of-states mass, with all bands and valleys, is 4.07 mₑ. At the edge's own wavevector, the next band lies 0.17 eV higher. Among the states within 0.1 eV of the edge, that vertical distance falls to about 0.04 eV."]}, "run_times": {"this_property": ["r²SCAN single point with band energies, 2 runs (10 atoms, 48 k-points): 10 s (bands at 1 k-point) and 27 s (bands at 84 k-points) on 4 vCPUs (Intel Xeon).", "r²SCAN single point with band energies, 4 runs (10 atoms, 48 k-points): from 5 s to 17 s (both of those: bands at 320 k-points) on 16 vCPUs, summing to 37 s.", "BoltzTraP2, band interpolation and Boltzmann transport (10 atoms, 5 bands, 588 irreducible k-points): 6 s on 4 vCPUs (AMD EPYC).", "Together these used 13 vCPU-minutes."]}}